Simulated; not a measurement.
{"material": "amorphous SiO₂/largely crystalline HfO₂ with an oxide layer of 75% Pr and 25% P", "family": "dipole layers between amorphous silica and largely crystalline hafnia", "design": {"dopant": "Pr", "codopant": "P", "share": 25}, "added_cations_1e14_per_cm2": {"P": 1.81, "Pr": 5.44}, "method": "Learned potentials made this structure. NEP89 quenched the two films, and PET-MAD relaxed them, and then, with every mass set to 25 u, melted the middle of the stack at 5000 K, held it at 3200 K for 4.5 ps, cooled it to 1400 K in 9 ps and then to 100 K, and relaxed it. r²SCAN in our DFT code at 500 eV (PAW, Γ point, dipole correction) then relaxed it for up to 12 steps, towards 0.12 eV/Å. Atoms tagged 0 stayed where the potentials put them, and those tagged 2 moved as one body. The undoped stacks' and crystalline oxides' values were calculated beforehand in our DFT code, with the same PAW files. A threshold shift is the vacuum step of a blank, which is the same stack with a layer of HfO₂, less this stack's. The learned potential is poor for open 4f shells, so it melted La in place of Pr, and only the DFT relaxation tells the two apart. There Pr is trivalent, with its 4f electrons held in the core, so their levels are left out of the gap. In trials with P alone, no chain of bonds joined the silica to the hafnia in 3 of 16 cells. The shift of such a cell is that of two separate faces with the oxide between them, and not of a bonded gate stack.", "check_against_measurements": "This method missed its check: for six elements, differences between mean shifts were 0.32 V off, where 0.25 was allowed and predicting no change gives 0.44. That supports a large change's direction, and not its size. The other quantities are unchecked. No measured shift was compared for P. No measured shift was compared for Pr.", "limits": "There is no silicon channel, gate metal or fixed charge, and the layer was put at the interface by hand. The potentials have no explicit long-range electrostatics. PET-MAD's energies favour large dipoles more than r²SCAN's do, so it probably exaggerates differences between layers. The slab's free faces can set its gap. The melt's height is fixed by an assumed volume for each oxide, which the added thickness mostly repeats.", "note": "This is one small glass. Its step scatters from glass to glass by 0.6 to 1.2 V, depending on the layer, so only the mean of many is a prediction. A state's shares are as our DFT code divides it among the atoms, and another division would give other shares.", "caution": "Some of these results are doubtful; see the notes after them.", "zero_of_the_shifts": "The blank only adds HfO₂ to HfO₂, which should shift nothing, yet its vacuum step lies 0.26 ± 0.05 V from that of the stack with no layer, for an unknown cause. So the zero of these shifts is unsure by about that much, and those from the blank were mostly more negative than the measured ones.", "threshold_shift_of_all_cells_V": {"mean": -0.484, "standard_error": 0.085, "cells": 127, "mean_from_the_stack_with_no_layer": -0.223}, "r2SCAN": {"vacuum_step_hafnia_less_silica_eV": -1.97, "slab_gap_eV": 3.793, "highest_filled_state_shares": {"O": 0.94, "Si": 0.03, "Hf": 0.0, "Pr": 0.03, "P": 0.0}, "lowest_empty_state_shares": {"O": 0.39, "Si": 0.0, "Hf": 0.6, "Pr": 0.0, "P": 0.0}, "threshold_shift_V": 0.88, "largest_force_left_eV_per_angstrom": 0.086, "dopants": {"P": {"effective_coordination_number": 3.95, "oxygen_bond_angstrom": 1.543, "share_of_its_oxygens_on_Si": 0.0, "share_of_its_oxygens_on_Hf": 0.38}, "Pr": {"effective_coordination_number": 5.19, "oxygen_bond_angstrom": 2.403, "share_of_its_oxygens_on_Si": 0.46, "share_of_its_oxygens_on_Hf": 0.43}}, "Si_O_Si_bridges": 42, "oxygens_on_one_Si": 12, "O_O_bonds": 0}, "structure_from_the_learned_potentials": {"cell_angstrom": [10.5, 10.5, 30.0], "elements": "O O O Si O O Si Si O O O O O O Si O O Si Si O O O Si O O Si Si Si Si O O O Si Si O O O O O O O O O Si O Si O O O O O O Si Si Si O Si O Si O Si O O Si O Si Si O O O O O O O Hf Hf O O O Hf O O O Hf O Hf Hf O O O O Hf O Hf O O Hf O Hf O Hf O O Hf O Hf O O O O O O Hf O O O O Hf Hf Hf O O O O O Hf O Hf O O O Hf Hf Hf O O Hf O Hf O O O O O O O O O Pr O Pr O Pr O O O O O Pr P Pr O P O Pr O", "tags": "0101010001001100011110011111000000101000011100110011001110000000111100112121111221111222211111112111122221221222211122112221111212112112212211211111111111111111111111", "positions_angstrom": [[1.491, 1.993, 8.843], [2.583, 3.658, 10.597], [9.067, 2.102, 5.337], [7.068, 10.09, 15.532], [9.126, 8.83, 7.494], [4.896, 4.245, 11.828], [10.117, 4.784, 8.218], [3.852, 3.66, 6.506], [1.049, 8.034, 7.561], [2.131, 7.384, 9.778], [8.272, 7.332, 5.494], [5.706, 0.946, 8.064], [7.688, 2.052, 9.754], [0.484, 10.058, 9.083], [5.2, 6.271, 7.12], [8.322, 10.027, 5.299], [3.523, 3.583, 8.066], [0.973, 0.833, 9.91], [3.46, 3.604, 11.985], [2.569, 4.216, 13.176], [7.476, 8.538, 11.629], [2.605, 4.09, 5.593], [10.39, 8.672, 8.497], [2.291, 0.272, 10.876], [7.233, 5.125, 10.128], [8.661, 1.922, 11.061], [6.867, 10.068, 11.284], [8.64, 4.866, 10.798], [1.323, 4.971, 5.968], [8.034, 4.657, 5.69], [4.728, 7.453, 6.114], [4.507, 6.543, 8.568], [7.152, 0.854, 8.815], [3.943, 8.838, 6.41], [8.838, 6.253, 11.746], [4.949, 4.838, 6.416], [9.955, 4.766, 9.811], [9.481, 3.463, 7.514], [6.614, 1.457, 5.618], [8.233, 0.871, 7.596], [0.058, 4.29, 5.228], [7.076, 10.01, 9.678], [3.708, 1.97, 12.396], [3.563, 7.781, 9.19], [1.112, 4.947, 7.596], [1.286, 8.006, 5.949], [10.205, 1.41, 10.766], [4.034, 1.715, 9.804], [4.82, 10.1, 5.984], [6.773, 6.34, 7.381], [8.714, 3.439, 11.662], [9.665, 7.961, 9.814], [9.26, 3.594, 5.897], [5.319, 1.043, 6.473], [2.891, 2.772, 9.274], [3.721, 6.605, 12.899], [3.869, 0.872, 11.171], [9.29, 6.03, 7.579], [9.034, 8.709, 5.87], [0.013, 8.662, 5.22], [8.076, 6.075, 6.498], [2.578, 8.879, 5.56], [1.52, 6.485, 5.471], [8.101, 0.973, 5.973], [4.381, 8.18, 10.533], [2.669, 5.743, 13.817], [9.043, 7.853, 11.321], [10.092, 8.475, 12.357], [3.565, 8.89, 7.989], [4.25, 2.17, 6.077], [5.257, 0.024, 11.557], [7.882, 0.716, 11.886], [6.924, 5.406, 24.073], [5.632, 1.985, 18.539], [4.212, 5.643, 24.173], [3.884, 2.308, 19.601], [3.011, 5.503, 15.365], [0.468, 10.429, 20.936], [5.733, 9.263, 18.485], [4.329, 1.74, 24.212], [8.236, 0.292, 24.215], [3.233, 8.496, 18.89], [8.06, 5.054, 18.766], [4.669, 9.207, 20.416], [7.894, 8.762, 15.106], [6.994, 7.334, 23.387], [1.43, 3.599, 22.604], [5.291, 7.356, 24.606], [0.01, 3.523, 24.192], [0.574, 1.806, 18.618], [3.615, 0.468, 19.954], [4.014, 4.866, 16.918], [0.358, 8.735, 18.75], [9.666, 8.875, 20.526], [8.398, 1.356, 21.835], [4.89, 6.873, 16.83], [9.587, 9.114, 24.008], [10.168, 3.692, 20.102], [4.231, 5.591, 20.322], [2.662, 6.66, 21.094], [9.772, 1.648, 20.289], [8.053, 8.092, 24.78], [8.339, 6.216, 22.242], [9.202, 5.143, 23.767], [5.719, 1.99, 22.78], [1.206, 3.77, 18.755], [2.743, 2.15, 23.131], [4.922, 5.43, 22.358], [8.87, 10.366, 19.385], [2.358, 5.056, 23.61], [3.007, 0.032, 24.372], [8.511, 9.047, 22.298], [6.414, 3.912, 22.625], [5.072, 3.587, 15.928], [3.349, 9.471, 22.042], [2.376, 3.527, 20.592], [10.286, 6.803, 24.253], [4.202, 8.97, 23.842], [4.267, 8.673, 17.097], [6.968, 0.44, 18.755], [4.66, 3.69, 24.687], [5.52, 0.051, 24.333], [8.047, 3.33, 23.671], [7.868, 0.048, 16.939], [0.275, 7.213, 20.918], [9.174, 5.584, 20.45], [7.627, 4.136, 21.072], [9.414, 1.835, 23.55], [5.307, 7.197, 20.166], [0.234, 0.386, 24.16], [2.744, 5.59, 18.692], [6.793, 3.626, 19.29], [6.856, 0.15, 22.707], [1.676, 7.278, 19.313], [5.145, 3.592, 20.666], [2.905, 7.384, 24.068], [1.716, 0.254, 22.639], [8.401, 7.437, 19.784], [1.322, 6.861, 22.861], [5.827, 8.804, 22.439], [0.375, 1.972, 22.096], [0.074, 5.12, 22.202], [0.864, 8.83, 22.976], [6.268, 0.03, 20.667], [8.134, 2.157, 19.05], [5.394, 4.986, 18.549], [0.447, 4.4, 16.888], [2.556, 0.91, 15.575], [4.79, 1.72, 14.814], [2.69, 8.95, 15.911], [9.938, 7.713, 14.609], [6.872, 0.861, 14.576], [10.379, 10.481, 17.391], [0.098, 5.852, 18.737], [1.273, 6.574, 13.621], [3.04, 3.134, 17.962], [9.094, 6.189, 16.548], [0.58, 9.865, 15.104], [5.604, 6.284, 11.228], [10.474, 5.85, 17.12], [7.007, 6.925, 18.032], [5.458, 9.833, 15.93], [2.134, 10.069, 14.979], [2.643, 9.871, 13.565], [2.131, 8.153, 11.915], [0.922, 6.952, 16.694]]}, "structure_after_r2SCAN": {"cell_angstrom": [10.5, 10.5, 30.0], "elements": "O O O Si O O Si Si O O O O O O Si O O Si Si O O O Si O O Si Si Si Si O O O Si Si O O O O O O O O O Si O Si O O O O O O Si Si Si O Si O Si O Si O O Si O Si Si O O O O O O O Hf Hf O O O Hf O O O Hf O Hf Hf O O O O Hf O Hf O O Hf O Hf O Hf O O Hf O Hf O O O O O O Hf O O O O Hf Hf Hf O O O O O Hf O Hf O O O Hf Hf Hf O O Hf O Hf O O O O O O O O O Pr O Pr O Pr O O O O O Pr P Pr O P O Pr O", "tags": "0101010001001100011110011111000000101000011100110011001110000000111100112121111221111222211111112111122221221222211122112221111212112112212211211111111111111111111111", "positions_angstrom": [[1.491, 1.993, 8.843], [2.565, 3.634, 10.611], [9.067, 2.102, 5.337], [7.252, 10.158, 15.495], [9.126, 8.83, 7.494], [4.905, 4.271, 11.728], [10.117, 4.784, 8.218], [3.852, 3.66, 6.506], [1.049, 8.034, 7.561], [2.145, 7.384, 9.782], [8.272, 7.332, 5.494], [5.706, 0.946, 8.064], [7.686, 2.059, 9.752], [0.493, 10.056, 9.084], [5.2, 6.271, 7.12], [8.322, 10.027, 5.299], [3.523, 3.583, 8.066], [0.983, 0.83, 9.91], [3.49, 3.616, 11.966], [2.648, 4.238, 13.188], [7.525, 8.54, 11.635], [2.605, 4.09, 5.593], [10.39, 8.672, 8.497], [2.3, 0.274, 10.892], [7.296, 5.204, 10.157], [8.679, 1.934, 11.048], [6.9, 10.071, 11.285], [8.689, 4.89, 10.822], [1.323, 4.971, 5.968], [8.034, 4.657, 5.69], [4.728, 7.453, 6.114], [4.507, 6.543, 8.568], [7.152, 0.854, 8.815], [3.943, 8.838, 6.41], [8.932, 6.262, 11.787], [4.949, 4.838, 6.416], [9.984, 4.771, 9.813], [9.481, 3.463, 7.514], [6.614, 1.457, 5.618], [8.233, 0.871, 7.596], [0.058, 4.29, 5.228], [7.082, 10.008, 9.679], [3.756, 1.985, 12.395], [3.572, 7.787, 9.191], [1.112, 4.947, 7.596], [1.286, 8.006, 5.949], [10.22, 1.42, 10.757], [4.036, 1.712, 9.807], [4.82, 10.1, 5.984], [6.773, 6.34, 7.381], [8.738, 3.447, 11.662], [9.671, 7.963, 9.814], [9.26, 3.594, 5.897], [5.319, 1.043, 6.473], [2.89, 2.769, 9.275], [3.805, 6.637, 12.896], [3.888, 0.869, 11.174], [9.29, 6.03, 7.579], [9.034, 8.709, 5.87], [0.013, 8.662, 5.22], [8.076, 6.075, 6.498], [2.578, 8.879, 5.56], [1.52, 6.485, 5.471], [8.101, 0.973, 5.973], [4.396, 8.216, 10.521], [2.769, 5.766, 13.818], [9.096, 7.859, 11.333], [10.165, 8.491, 12.348], [3.565, 8.89, 7.989], [4.25, 2.17, 6.077], [5.291, 0.04, 11.576], [7.924, 0.712, 11.864], [7.212, 5.419, 24.005], [5.903, 2.001, 18.479], [4.5, 5.656, 24.105], [4.152, 2.32, 19.514], [3.159, 5.545, 15.36], [0.736, 10.451, 20.882], [6.059, 9.231, 18.421], [4.617, 1.753, 24.145], [8.524, 0.304, 24.147], [3.53, 8.508, 18.84], [8.335, 5.053, 18.73], [4.971, 9.211, 20.358], [7.99, 8.752, 15.167], [7.282, 7.346, 23.319], [1.718, 3.612, 22.536], [5.578, 7.369, 24.538], [0.298, 3.536, 24.124], [0.852, 1.834, 18.544], [3.918, 0.482, 19.892], [4.269, 4.869, 16.822], [0.661, 8.778, 18.683], [9.935, 8.899, 20.431], [8.687, 1.366, 21.773], [5.164, 6.891, 16.734], [9.874, 9.126, 23.94], [10.468, 3.727, 20.033], [4.489, 5.583, 20.253], [2.943, 6.678, 21.032], [10.057, 1.676, 20.222], [8.34, 8.104, 24.712], [8.627, 6.229, 22.174], [9.49, 5.156, 23.699], [6.007, 2.002, 22.712], [1.466, 3.803, 18.662], [3.031, 2.162, 23.063], [5.21, 5.443, 22.29], [9.154, 10.389, 19.277], [2.646, 5.068, 23.542], [3.295, 0.045, 24.304], [8.799, 9.06, 22.23], [6.702, 3.924, 22.557], [5.215, 3.563, 15.789], [3.64, 9.479, 21.973], [2.671, 3.568, 20.52], [10.573, 6.816, 24.185], [4.49, 8.983, 23.774], [4.537, 8.674, 17.052], [7.236, 0.462, 18.681], [4.947, 3.703, 24.619], [5.808, 0.064, 24.265], [8.335, 3.343, 23.603], [8.12, 0.181, 16.837], [0.548, 7.241, 20.854], [9.446, 5.612, 20.386], [7.912, 4.146, 21.017], [9.701, 1.848, 23.482], [5.576, 7.18, 20.092], [0.522, 0.398, 24.092], [2.988, 5.628, 18.608], [7.069, 3.638, 19.238], [7.144, 0.163, 22.639], [1.95, 7.308, 19.265], [5.42, 3.595, 20.598], [3.193, 7.396, 24.0], [2.003, 0.266, 22.571], [8.678, 7.467, 19.718], [1.61, 6.873, 22.793], [6.115, 8.817, 22.372], [0.661, 1.998, 22.026], [0.359, 5.134, 22.134], [1.152, 8.842, 22.908], [6.56, 0.038, 20.598], [8.402, 2.167, 19.034], [5.653, 4.986, 18.462], [0.613, 4.431, 16.831], [2.673, 0.838, 15.589], [4.904, 1.646, 14.701], [2.946, 8.89, 15.874], [10.031, 7.688, 14.587], [7.034, 0.856, 14.458], [10.618, 10.534, 17.31], [0.345, 5.935, 18.649], [1.371, 6.582, 13.602], [3.295, 3.164, 17.891], [9.226, 6.192, 16.528], [0.773, 9.729, 15.094], [5.626, 6.337, 11.23], [10.638, 5.88, 17.049], [7.236, 6.908, 17.983], [5.632, 9.983, 15.947], [2.322, 9.985, 14.969], [2.824, 9.851, 13.546], [2.181, 8.145, 11.925], [1.02, 6.985, 16.517]]}, "notes_on_the_results": {"known_limit": "Where our DFT code holds a lanthanide's 4f shell in the core, it uses pslibrary's PAW files with an added f projector. That projector was set by agreement with VASP, so a repeat in VASP isn't wholly independent. "}, "run_times": ["melt and quench of 2 cells with the learned potential PET-MAD, 64 runs (166 atoms): 2,110 to 5,185 s each on 4 vCPUs (AMD EPYC, Intel Xeon).", "r²SCAN relaxation in our DFT code, 127 runs (166 atoms): 153 to 1,042 s each on 16 vCPUs (AMD EPYC, Intel Xeon).", "HSE06 single point in our DFT code, 4 runs (166 atoms): 473 to 722 s each on 16 vCPUs (AMD EPYC)."]}